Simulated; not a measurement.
{"formula": "Pd8Sn2Ge", "space_group": "Immm", "property": "band gap", "method": {"name": "HSE06, without phonons or spin–orbit coupling", "program": "dft", "known_error": "In our tests HSE06 closed several narrow gaps, of up to 0.3 eV, and an optical one of 0.75 eV. A zero can also be false where the real crystal has a lower symmetry."}, "structure": {"cell": {"a": 4.53, "b": 5.772, "c": 13.645}, "sites": [["Pd", "4g", 0, 0.2473, 0], ["Pd", "4i", 0, 0, 0.1827], ["Pd", "8l", 0, 0.2434, 0.3601], ["Sn", "4j", 0.5, 0, 0.3208], ["Ge", "2b", 0, 0.5, 0.5]], "relaxed_in": "r²SCAN", "starting_structure": "a calculated one from the Alexandria database"}, "values": {"band_gap_eV": 0.0, "band_gap_with_spin_orbit_eV": null}, "ground_state": {"method": "r²SCAN", "program": "dft", "energy_above_hull_meV_per_atom": 60, "band_gap_eV": 0.0, "band_gap_with_spin_orbit_eV": 0.0, "magnetic_order": "none"}, "notes_on_the_results": {"notes": ["HSE06 with spin–orbit coupling wasn't run, since so plain a metal would have no gap with it either.", "The remaining notes are on the crystal's structure and ground state.", "The crystal's relaxation began in space group C2/m with 11 atoms in the primitive cell, and ended within 0.03 Å of the higher symmetry of space group Immm."]}, "run_times": {"this_property": ["HSE06 single point with band energies (11 atoms, 100 k-points, bands at 7 k-points): 21 s on 16 vCPUs (AMD EPYC)."]}}